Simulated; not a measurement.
{"film": "amorphous In–Zn oxide (In:Zn = 1:2)", "defect": "an oxygen vacancy", "method": "Plane-wave PAW DFT in VASP 6.6.1, with the potentials In_d, Ga_d_GW, Zn, O and H, at 450 eV, in a periodic amorphous cell of about 72 metal atoms, made self-consistent at the one k-point (¼, ¼, ¼). Each run begins with a rough one in PBEsol, which in a charged cell gives a BRMIX warning, as it starts from neutral atoms. Every run is a single point at a structure that r²SCAN relaxed in our DFT code, in a cell that a learned potential had quenched. A defect's structure is a minimum from a search about one site. It needn't be the lowest there, nor its charge the stable one. The cell has one defect for about 100 O, and a uniform background cancels any charge. Its O are matched to the perfect film's by the least movement, which also names any vacant site, and a distance from the defect is from the nearest of that site and its H. r²SCAN and LAK are meta-GGAs, and HSE06 is a screened hybrid. A shift is a core electron's binding energy, as XPS sees it, less its element's mean in the perfect cell. An initial-state shift has no hole, and is that of the depth of r²SCAN's 1s level, for the metals too. A shift with the hole comes from the cost in total energy of taking an electron from one atom's O 1s, In 3d, Ga 2p or Zn 2p shell and out of the cell, while the valence electrons relax, without spin, and the atoms and the other core electrons are held. That cost less the 1s level's depth is set against its mean over eight O, or two atoms of that metal, drawn at random from the perfect cell, and the difference is added to the initial-state shift. A defect's cell is aligned with the perfect one on the levels of the half of the atoms that lie furthest from the defect. The atoms described are any hydroxyl's O, the nearest metal to any H on metal and, where electrons are trapped, the nearby metal or pair of metals whose spheres gain most s electrons in r²SCAN. Beside an H, those must also match the metals that hold the electrons in our DFT code. If that leaves no O or no metal, the most changed one is added, which is that within 4 Å whose 1s level the defect moves most, up or down. In, Ga and Zn count as bonded to O within 2.65, 2.35 and 2.5 Å, and to H within 2.45, 2.2 and 2.25, and H to O within 1.3.", "film's_making": "The film is modelled by 7 cubic, periodic and stoichiometric cells of 156 atoms, with no surface and no hydrogen of their own. A learned potential cooled each from a melt, at 10 K/ps from 1,900 to 700 K, at no pressure. 1 more of this film's cells was dropped for beginning to crystallise. r²SCAN relaxed the cells to zero pressure, though a cube keeps a shear stress of about 1 GPa, and aged them: it put a vacancy (neutral, and +2) or a proton at each O, or a hydride beside each metal atom, relaxed, undid that and relaxed again, and kept any form that was over 0.04 eV lower with no O–O or metal–metal bond. A wider search can still find lower ones. A sputtered or ALD film isn't made so, and its structure may differ.", "known_errors": "An initial-state shift can have the wrong sign beside a defect: in our first 450 or so defects, r²SCAN's hole added 0.4 to 1.0 eV at a hydroxyl, and took 0.3 to 1.0 eV from a metal with trapped electrons, 0.2 ± 0.1 from a hydride's metal and 0.1 ± 0.2 from an O beside a vacancy. Beside a charged defect that was alone, with no free carriers, the shifts would be roughly 0.2 eV higher for each positive charge and lower for each negative one, which can be 100% of them, and that isn't added. The few drawn atoms leave the zero of the shifts with a hole unsure by about 0.04 eV, or 8% of a shift of 0.5 eV. In five defects' cells, a cutoff of 600 eV or four k-points moved r²SCAN's shifts by at most 0.01 eV, or 2% of their mean size. Between gases, such shifts were within about 5% of those of PySCF with all electrons, though each metal had only two or three gases. No larger cell was tried, and no second code has repeated a film.", "lab_check": "Against hydroxyls' measured O 1s shifts in eight crystalline hydroxides and oxyhydroxides, r²SCAN's were 14% (0.16 eV) off on average, mostly too small, which passes our bar of 25%. LAK's and HSE06's were 12% off. In amorphous InGaZnO₄, ZnGa₂O₄ and ZnAl₂O₄, seven separations of O 1s from a metal's line, less the same in that metal's own oxide, were 92% (0.23 eV) off in r²SCAN, which misses that bar, though the sources themselves scatter by 0.1 to 0.3 eV. The shifts of metal–metal bonds in GaSe and InSe had the right sign and were 33% too small, but are too few for a test. No shift at a vacancy or a hydride was checked.", "series": "XPS shifts: oxygen vacancies in amorphous In–Zn oxide (In:Zn = 1:2)", "cell": {"name": "cell 4, site 146", "atoms_with_no_defect": "In24 Zn48 O84", "side_Å": 12.48, "film's_density_g/cm³": 6.17}, "charge": "0", "metals_about_the_vacant_site_in_the_perfect_film": "In2Zn", "atoms_within_4_Å_of_the_defect_or_described_below,_by_their_numbers_in_this_cell,_xyz_in_Å": "the vacant site: 0.00 0.00 0.00; Zn 66: 0.81 1.18 0.78; In 13: -1.40 0.78 -0.66; In 20: 0.22 -1.72 0.53; O 138: -1.52 -2.27 -0.53; O 127: 2.18 1.76 -0.52; O 92: 2.34 -1.62 -0.01; O 128: 1.69 0.64 2.42; O 153: -0.42 2.05 -2.27; O 136: -3.06 -0.13 0.74; O 115: 0.27 -1.89 2.64; In 17: 3.13 -0.01 -1.13; O 116: -2.38 -0.13 -2.33; O 145: 0.46 2.99 1.53; Zn 27: 1.58 2.14 -2.41; O 82: -2.49 2.59 -0.19; In 8: -1.70 -2.27 -2.60; Zn 32: -2.87 -0.61 2.55; Zn 70: -3.42 -1.93 -0.09; O 77: -0.22 -1.33 -3.69; O 142: 2.34 0.52 -3.15; O 74: 0.83 -3.84 0.49; Zn 51: 1.68 -1.29 -3.34", "atoms": [{"line": "O 1s of atom 92", "is": "the most changed O within 4 Å", "neighbours_(and_how_many_O_each_metal_has)": "Zn at 2.02 Å (4 O), In at 2.12 Å (5 O), Zn at 2.16 Å (5 O), In at 2.19 Å (4 O)", "from_the_defect_Å": 2.85, "in_the_perfect_film": "Zn at 1.98 Å (4 O), In at 2.10 Å (5 O), Zn at 2.12 Å (5 O), In at 2.23 Å (5 O)", "moved_from_there_Å": 0.13, "initial-state_shift_in_r²SCAN_eV": 0.46, "of_which_the_change_from_the_perfect_film_eV": 0.28, "shift_with_the_hole_eV": {"r²SCAN": 0.27, "LAK": 0.27, "HSE06": 0.29}}, {"line": "In 3d of atom 13", "is": "a metal with a share of the trapped electrons", "neighbours": "O at 2.14, 2.16, 2.27 and 2.35 Å; nearest metal Zn at 2.67 Å", "from_the_defect_Å": 1.74, "in_the_perfect_film": "O at 2.03, 2.09, 2.11, 2.21 and 2.28 Å; nearest metal Zn at 2.92 Å", "moved_from_there_Å": 0.31, "s_electrons_gained_in_r²SCAN": 0.09, "initial-state_shift_in_r²SCAN_eV": 0.54, "of_which_the_change_from_the_perfect_film_eV": 0.61, "shift_with_the_hole_eV": {"r²SCAN": 0.01, "LAK": 0.02, "HSE06": -0.02}}], "other_atoms_within_4_Å": {"columns": "the atom (and its neighbours), its distance from the defect in Å, its initial-state shift in r²SCAN, and the change in that from the perfect film, in eV", "rows": ["Zn 66 (3 O, was 4 O) 1.63 0.82 1.26", "In 20 (4 O, was 5 O) 1.81 0.67 0.65", "O 138 (In2Zn) 2.78 0.03 0.18", "O 127 (InZn3) 2.85 0.05 0.12", "O 128 (InZn3) 3.02 -0.41 0.11", "O 153 (InZn3) 3.09 -0.11 0.02", "O 136 (InZn3) 3.15 0.23 -0.05", "O 115 (InZn3) 3.26 0.24 0.08", "In 17 (5 O) 3.33 0.01 0.00", "O 116 (In2Zn2) 3.34 0.26 0.16", "O 145 (InZn3) 3.39 -0.10 0.02", "Zn 27 (4 O) 3.58 -0.15 0.06", "O 82 (InZn3) 3.60 0.27 -0.15", "In 8 (5 O) 3.85 0.23 0.02", "Zn 32 (3 O) 3.89 0.65 -0.04", "Zn 70 (4 O) 3.92 0.20 0.07", "O 77 (In2Zn, was In2Zn2) 3.93 0.06 -0.04", "O 142 (In2Zn2) 3.96 0.16 0.06", "O 74 (In2Zn3) 3.96 -0.10 0.01", "Zn 51 (4 O) 3.96 0.19 0.02"]}, "initial-state_shifts_in_r²SCAN_of_the_cell's_83_O": {"mean_change_from_the_perfect_film_of_the_13_within_4_Å_eV": 0.06, "greatest_eV": {"here": 0.57, "at_the_same_sites_in_the_perfect_film": 0.56}, "number_over_+0.8_eV": {"here": 0, "at_the_same_sites_in_the_perfect_film": 0}}, "mean_seconds_for_one_hole_on_16_vCPUs,_with_the_last_two_starting_from_r²SCAN's_orbitals": {"the start in PBEsol": 170, "r²SCAN": 260, "LAK": 279, "HSE06": 1790}, "run_times": ["r²SCAN ground state, with core levels and field gradients, in VASP, 2 runs (155 to 156 atoms): 631 to 675 s each on 16 vCPUs (AMD EPYC).", "single points with a core hole in r²SCAN, then LAK, then HSE06, in VASP, 2 runs (155 atoms): 2,031 to 2,969 s each on 16 vCPUs (AMD EPYC, Intel Xeon).", "LAK ground state, with core levels and field gradients, in VASP (155 atoms): 721 s on 16 vCPUs (AMD EPYC).", "HSE06 ground state, with core levels and field gradients, in VASP (155 atoms): 1,609 s on 16 vCPUs (Intel Xeon)."]}